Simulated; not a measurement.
{"formula": "MnHfO3", "space_group": "R-3", "property": "band gap and magnetic moments under pressure", "method": {"name": "r²SCAN+U (U = 1.7 eV on Mn), from cells of slightly less and more volume with the shape and atoms relaxed, at 0 K", "program": "dft", "known_error": "In our tests of r²SCAN on nine mostly stiff crystals without moments, the gap's dE/d ln V was on average 1.0 eV from the measured one and its dE/dP 7 meV per GPa, though a soft crystal's error per GPa can be many times that, and those tests say nothing of a magnet's slopes."}, "notes": ["The slopes leave out spin–orbit coupling, which can change them.", "The remaining notes are on the crystal's structure and ground state.", "In our tests on oxides of divalent Mn or Ni, the gap in r²SCAN with a U was mostly too narrow, by up to 1.8 eV.", "r²SCAN+U can choose the wrong magnetic order, or give one to a crystal that really has none."], "caution": "Some of these results are doubtful; see the notes after them.", "values": {"gap_slope_with_pressure_meV_per_GPa": null, "gap_slope_with_log_volume_eV": null, "least_direct_gap_slope_with_log_volume_eV": null, "log_moment_slope_with_log_volume": 0.1, "hydrostatic_bulk_modulus_GPa": 156}, "structure": {"cell": {"a": 5.407, "c": 14.462}, "sites": [["Mn", "6c", 0, 0, 0.1393], ["Hf", "6c", 0, 0, 0.3527], ["O", "18f", 0.0168, 0.308, 0.2539]], "relaxed_in": "r²SCAN+U (U = 1.7 eV on Mn)", "starting_structure": "a calculated one from the Open Quantum Materials Database"}, "ground_state": {"method": "r²SCAN+U", "program": "dft", "energy_above_hull_meV_per_atom": 31, "band_gap_eV": 3.89, "band_gap_with_spin_orbit_eV": 3.88, "magnetic_order": "antiferromagnetic"}, "notes_on_the_results": {"notes": ["With 2% less and more volume (steps of 0.02 in ln V), and the shape and atoms relaxed, in the same magnetic order, the pressure changes by +3.25 and −2.99 GPa, which is a bulk modulus of 156 GPa. Each 1% of volume changes a by 0.23% and c by 0.53%.", "The r²SCAN+U gap changes by −46 meV when squeezed and by +29 meV when stretched. Those make no single slope. The squeezed side alone gives a dE/d ln V of 2.32 eV and the stretched side 1.43, and neither counts as a result.", "The least direct gap changes by −48 meV when squeezed and by +30 meV when stretched. Those make no single slope. The squeezed side alone gives a dE/d ln V of 2.42 eV and the stretched side 1.49, and neither counts as a result.", "The integral of the spin density's size, which is 0.97 μB per atom, changes by −0.20% when squeezed and by +0.19% when stretched, so d ln m/d ln V is 0.10."]}, "run_times": {"this_property": ["r²SCAN+U relaxation in a fixed cell, 5 runs (10 atoms, 7×7×7 k-mesh, spin-polarised): from 13 s (1 step) to 30 s (5 steps) on 16 vCPUs (AMD EPYC), summing to 1.8 min.", "r²SCAN+U single point with band energies, 3 runs (10 atoms, 7×7×7 k-mesh, spin-polarised): from 12 s (bands at 53 k-points) to 15 s (bands at 55 k-points) on 16 vCPUs (AMD EPYC), summing to 40 s.", "Together these used 40 vCPU-minutes."]}}